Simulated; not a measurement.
{"material": "amorphous SiO₂/largely crystalline HfO₂ with an oxide layer of Sc, at 10.9×10¹⁴ cations/cm²", "family": "thinner and thicker dipole layers between amorphous silica and largely crystalline hafnia", "design": {"dopant": "Sc", "codopant": null, "share": 50, "cations": 12}, "added_cations_1e14_per_cm2": {"Sc": 10.88}, "method": "Learned potentials made this structure. NEP89 quenched the two films, and PET-MAD relaxed them, and then, with every mass set to 25 u, melted the middle of the stack at 5000 K, held it at 3200 K for 4.5 ps, cooled it to 1400 K in 9 ps and then to 100 K, and relaxed it. r²SCAN at 500 eV (PAW, Γ point, dipole correction) then relaxed it for up to 12 steps, towards 0.12 eV/Å. Atoms tagged 0 stayed where the potentials put them, and those tagged 2 moved as one body. The undoped stacks' and crystalline oxides' values were calculated beforehand in the DFT code, with the same PAW files. A threshold shift is the vacuum step of a blank, which is the same stack with a layer of HfO₂, less this stack's. The blank's layer has as many cations as this one. What HSE06 adds to the blank is taken from a blank with eight. No cell was tested for whether bonds still join the silica to the hafnia.", "check_against_measurements": "At this dose the method failed its check. With La, Al and Y, mean shifts from the blank were 0.37 V off, where predicting no shift gives 0.29, though the three came out in the measured order. From the stack with no layer, which wasn't the check's zero, they were 0.20 V off. The measured values were interpolated or scaled from other doses, and the other elements and quantities are unchecked at this one. Measured with Sc alone, in other stacks: −0.05 V for a whole film of its oxide, with fixed charge taken out (Adachi et al., ECS Transactions 11(4), 157, 2007).", "limits": "There is no silicon channel, gate metal or fixed charge, and the layer was put at the interface by hand. The potentials have no explicit long-range electrostatics. PET-MAD's energies favour large dipoles more than r²SCAN's do, so it probably exaggerates differences between layers. The slab's free faces can set its gap. The melt's height is fixed by an assumed volume for each oxide, which the added thickness mostly repeats.", "note": "This is one small glass. Its step scatters from glass to glass by 0.6 to 1.2 V, depending on the layer, so only the mean of many is a prediction. A state's shares are as the DFT code divides it among the atoms, and another division would give other shares.", "zero_of_the_shifts": "The blank only adds HfO₂ to HfO₂, which should shift nothing, yet its vacuum step lies 0.41 ± 0.05 V from that of the stack with no layer, for an unknown cause. So the zero of these shifts is unsure by about that much, and those from the blank were mostly more negative than the measured ones. This layer's mean shift is negative from the blank and positive from the stack with no layer, so the calculation doesn't show which way it moves a threshold.", "threshold_shift_of_all_cells_V": {"mean": -0.152, "standard_error": 0.078, "cells": 127, "mean_from_the_stack_with_no_layer": 0.263}, "r2SCAN": {"vacuum_step_hafnia_less_silica_eV": -2.495, "slab_gap_eV": 3.955, "highest_filled_state_shares": {"O": 0.94, "Si": 0.03, "Hf": 0.0, "Sc": 0.03}, "lowest_empty_state_shares": {"O": 0.4, "Si": 0.0, "Hf": 0.58, "Sc": 0.02}, "threshold_shift_V": 0.519, "largest_force_left_eV_per_angstrom": 0.076, "dopants": {"Sc": {"effective_coordination_number": 4.8, "oxygen_bond_angstrom": 2.076, "share_of_its_oxygens_on_Si": 0.38, "share_of_its_oxygens_on_Hf": 0.6}}, "Si_O_Si_bridges": 40, "oxygens_on_one_Si": 16, "O_O_bonds": 0}, "structure_from_the_learned_potentials": {"cell_angstrom": [10.5, 10.5, 30.0], "elements": "O O Si O Si O O O O O Si Si O O O O O O O Si O O Si O O O O O Si O O O O Si O Si O Si O O Si O O O Si O O O Si O Si Si Si Si Si O O O O O O O O O Si Si Si Si O Si O Si Hf O O O Hf Hf O O O O O O Hf Hf O O O O O O O O O O O O O O O Hf Hf O O Hf Hf O O Hf Hf O O O Hf O O Hf Hf Hf O Hf O O O O O Hf O O Hf Hf O Hf O O O O Hf Hf O O Hf Hf O O Sc O Sc O O O O O O Sc O O O Sc Sc O Sc O Sc Sc O O Sc O Sc Sc O Sc", "tags": "000100110111100000111011001101010000010101100100101111111100111110000000112212212121222121111221222222112111122221221122112121122211211112121112111111111111111111111111111111", "positions_angstrom": [[3.497, 2.172, 6.345], [4.709, 10.22, 8.672], [0.591, 2.062, 8.707], [7.456, 2.591, 9.315], [2.102, 1.363, 6.355], [1.678, 7.81, 5.247], [0.884, 1.995, 10.282], [6.508, 2.57, 15.684], [9.574, 1.588, 8.363], [8.573, 0.585, 10.645], [6.057, 3.364, 9.276], [8.345, 4.283, 13.695], [5.518, 3.518, 10.783], [1.025, 2.388, 5.69], [9.637, 4.157, 6.438], [4.038, 8.484, 5.899], [7.383, 0.137, 8.314], [5.687, 0.768, 6.505], [4.333, 6.204, 10.698], [5.644, 3.422, 12.414], [10.208, 6.098, 10.472], [10.448, 8.305, 8.98], [4.707, 10.326, 10.336], [9.055, 3.26, 14.814], [1.365, 6.654, 7.628], [8.922, 6.267, 8.059], [8.098, 7.605, 10.164], [2.328, 7.797, 9.902], [2.509, 8.99, 6.005], [10.428, 1.16, 14.729], [2.26, 10.498, 5.48], [4.705, 8.704, 10.642], [4.19, 7.248, 8.276], [8.236, 1.189, 9.182], [9.948, 6.637, 5.712], [6.011, 10.142, 7.646], [7.526, 5.428, 6.018], [3.926, 7.516, 9.853], [5.747, 3.474, 6.42], [6.041, 0.459, 11.062], [4.978, 2.168, 6.96], [9.06, 7.166, 12.554], [9.582, 4.614, 12.662], [4.911, 2.234, 8.603], [9.001, 5.64, 6.567], [6.433, 6.845, 12.165], [5.216, 6.1, 6.38], [1.629, 1.094, 7.904], [10.144, 6.031, 12.105], [0.963, 3.523, 8.067], [4.901, 6.38, 12.237], [9.423, 7.061, 9.379], [7.491, 0.238, 11.821], [4.465, 7.046, 16.343], [7.744, 7.695, 11.755], [4.835, 4.814, 12.818], [7.2, 3.573, 12.796], [1.046, 6.348, 12.883], [6.573, 4.87, 8.473], [2.074, 9.091, 7.558], [7.512, 9.185, 12.239], [3.429, 0.581, 10.912], [4.875, 2.282, 13.228], [4.646, 5.442, 16.596], [1.306, 0.298, 14.878], [6.244, 4.941, 6.866], [4.938, 7.596, 6.908], [1.471, 7.997, 8.553], [6.199, 8.6, 7.18], [1.042, 6.544, 6.029], [1.518, 5.007, 5.745], [0.704, 3.779, 6.465], [8.088, 6.327, 18.94], [4.536, 0.058, 16.813], [6.345, 6.558, 22.937], [9.845, 4.035, 22.748], [4.604, 1.276, 18.616], [8.095, 5.443, 23.23], [8.091, 9.322, 24.683], [8.004, 5.039, 20.925], [6.345, 4.034, 22.746], [10.286, 5.392, 15.82], [2.844, 6.557, 22.939], [6.266, 0.141, 14.963], [4.594, 5.444, 23.229], [1.093, 0.195, 23.215], [8.098, 6.883, 24.75], [7.991, 10.221, 20.953], [9.844, 1.314, 22.929], [1.437, 8.063, 20.599], [7.914, 5.054, 17.206], [8.384, 2.504, 20.334], [4.327, 8.05, 20.659], [4.592, 9.323, 24.687], [4.594, 6.882, 24.753], [6.345, 10.335, 18.728], [6.342, 9.286, 22.734], [4.593, 4.069, 24.699], [9.845, 6.56, 22.928], [4.592, 1.627, 24.744], [9.845, 9.289, 22.732], [6.345, 8.033, 24.32], [9.724, 3.965, 17.041], [9.932, 4.905, 18.902], [2.844, 9.284, 22.733], [9.939, 3.807, 20.662], [8.183, 1.036, 18.881], [1.092, 0.044, 21.161], [3.055, 10.415, 18.91], [1.093, 5.443, 23.228], [9.845, 8.031, 24.315], [1.095, 4.069, 24.7], [1.094, 1.626, 24.746], [4.636, 5.13, 21.107], [2.844, 8.032, 24.32], [2.843, 1.31, 22.928], [2.864, 5.287, 19.006], [6.313, 9.544, 16.583], [9.844, 2.776, 24.328], [6.344, 2.776, 24.326], [1.567, 9.711, 13.702], [4.677, 6.488, 19.524], [8.093, 4.069, 24.702], [1.115, 2.838, 20.252], [2.842, 4.033, 22.744], [6.143, 5.053, 19.022], [7.71, 5.539, 14.423], [4.592, 0.194, 23.214], [1.089, 6.882, 24.75], [6.344, 1.31, 22.932], [8.115, 1.341, 15.104], [2.721, 3.932, 20.617], [8.094, 1.627, 24.748], [2.76, 9.517, 20.691], [4.687, 0.072, 21.043], [1.045, 5.258, 21.117], [9.682, 10.22, 18.868], [1.093, 9.322, 24.686], [6.38, 3.716, 20.506], [8.094, 0.197, 23.214], [4.293, 7.708, 17.886], [6.391, 2.443, 18.775], [6.204, 9.272, 20.618], [2.844, 2.776, 24.324], [1.119, 7.993, 17.95], [7.923, 1.024, 13.152], [2.711, 5.044, 13.188], [8.409, 7.665, 17.417], [10.007, 9.048, 17.12], [6.581, 7.502, 19.67], [10.202, 8.086, 15.289], [5.813, 7.77, 15.805], [2.479, 1.451, 14.78], [8.78, 2.193, 17.363], [4.255, 2.702, 20.126], [1.438, 7.84, 14.345], [1.783, 3.289, 12.77], [3.707, 6.938, 13.144], [3.052, 7.637, 15.743], [1.012, 3.051, 14.675], [10.056, 9.243, 20.624], [2.497, 4.521, 15.021], [2.85, 4.228, 16.949], [8.221, 10.3, 16.548], [2.005, 1.565, 11.75], [2.689, 9.089, 17.348], [4.203, 2.728, 17.188], [1.285, 10.07, 16.334], [4.768, 1.536, 15.106], [9.502, 7.374, 19.91], [0.851, 6.629, 19.445], [6.174, 3.92, 17.114], [1.101, 3.243, 16.824], [8.789, 6.628, 15.642]]}, "structure_after_r2SCAN": {"cell_angstrom": [10.5, 10.5, 30.0], "elements": "O O Si O Si O O O O O Si Si O O O O O O O Si O O Si O O O O O Si O O O O Si O Si O Si O O Si O O O Si O O O Si O Si Si Si Si Si O O O O O O O O O Si Si Si Si O Si O Si Hf O O O Hf Hf O O O O O O Hf Hf O O O O O O O O O O O O O O O Hf Hf O O Hf Hf O O Hf Hf O O O Hf O O Hf Hf Hf O Hf O O O O O Hf O O Hf Hf O Hf O O O O Hf Hf O O Hf Hf O O Sc O Sc O O O O O O Sc O O O Sc Sc O Sc O Sc Sc O O Sc O Sc Sc O Sc", "tags": "000100110111100000111011001101010000010101100100101111111100111110000000112212212121222121111221222222112111122221221122112121122211211112121112111111111111111111111111111111", "positions_angstrom": [[3.497, 2.172, 6.345], [4.709, 10.22, 8.672], [0.591, 2.062, 8.707], [7.432, 2.581, 9.372], [2.102, 1.363, 6.355], [1.678, 7.81, 5.247], [0.886, 1.941, 10.278], [6.285, 2.713, 15.43], [9.574, 1.588, 8.363], [8.568, 0.536, 10.618], [6.046, 3.371, 9.244], [8.167, 4.367, 13.541], [5.396, 3.624, 10.683], [1.025, 2.388, 5.69], [9.637, 4.157, 6.438], [4.038, 8.484, 5.899], [7.383, 0.137, 8.314], [5.687, 0.768, 6.505], [4.246, 6.194, 10.693], [5.523, 3.498, 12.288], [10.117, 6.089, 10.418], [10.448, 8.305, 8.98], [4.679, 10.313, 10.317], [8.831, 3.385, 14.697], [1.365, 6.654, 7.628], [8.922, 6.267, 8.059], [8.084, 7.706, 10.11], [2.314, 7.819, 9.908], [2.509, 8.99, 6.005], [10.212, 1.347, 14.509], [2.26, 10.498, 5.48], [4.705, 8.69, 10.628], [4.19, 7.248, 8.276], [8.236, 1.189, 9.182], [9.948, 6.637, 5.712], [6.011, 10.142, 7.646], [7.526, 5.428, 6.018], [3.905, 7.52, 9.839], [5.747, 3.474, 6.42], [6.008, 0.472, 11.01], [4.978, 2.168, 6.96], [8.988, 7.186, 12.516], [9.525, 4.656, 12.638], [4.911, 2.234, 8.603], [9.001, 5.64, 6.567], [6.399, 6.89, 12.035], [5.216, 6.1, 6.38], [1.629, 1.094, 7.904], [10.073, 6.063, 12.03], [0.963, 3.523, 8.067], [4.876, 6.45, 12.195], [9.392, 7.102, 9.342], [7.447, 0.26, 11.76], [4.258, 7.2, 15.962], [7.7, 7.761, 11.685], [4.803, 4.896, 12.801], [7.1, 3.597, 12.615], [0.987, 6.453, 12.722], [6.573, 4.87, 8.473], [2.074, 9.091, 7.558], [7.483, 9.224, 12.252], [3.392, 0.529, 10.903], [4.676, 2.361, 13.018], [4.418, 5.604, 16.264], [1.095, 0.512, 14.579], [6.244, 4.941, 6.866], [4.938, 7.596, 6.908], [1.471, 7.997, 8.553], [6.199, 8.6, 7.18], [1.042, 6.544, 6.029], [1.518, 5.007, 5.745], [0.704, 3.779, 6.465], [7.876, 6.47, 18.595], [4.29, 0.183, 16.518], [6.099, 6.717, 22.586], [9.599, 4.194, 22.396], [4.371, 1.427, 18.331], [7.848, 5.601, 22.878], [7.844, 9.48, 24.331], [7.769, 5.209, 20.585], [6.098, 4.192, 22.394], [10.081, 5.532, 15.511], [2.598, 6.716, 22.587], [6.068, 0.284, 14.74], [4.348, 5.602, 22.878], [0.847, 0.354, 22.863], [7.851, 7.042, 24.398], [7.741, 10.393, 20.608], [9.597, 1.473, 22.578], [1.193, 8.211, 20.288], [7.687, 5.165, 16.938], [8.158, 2.674, 20.012], [4.098, 8.218, 20.278], [4.346, 9.481, 24.335], [4.348, 7.041, 24.401], [6.089, 10.461, 18.422], [6.095, 9.444, 22.382], [4.346, 4.228, 24.347], [9.598, 6.719, 22.576], [4.346, 1.786, 24.392], [9.598, 9.447, 22.38], [6.099, 8.191, 23.968], [9.497, 4.099, 16.732], [9.719, 5.078, 18.583], [2.598, 9.442, 22.381], [9.715, 3.966, 20.316], [7.952, 1.14, 18.589], [0.855, 0.204, 20.819], [2.808, 10.59, 18.589], [0.847, 5.602, 22.876], [9.598, 8.189, 23.963], [0.849, 4.228, 24.348], [0.847, 1.785, 24.394], [4.377, 5.321, 20.766], [2.598, 8.19, 23.968], [2.597, 1.468, 22.576], [2.627, 5.462, 18.656], [6.07, 9.649, 16.307], [9.598, 2.935, 23.976], [6.098, 2.934, 23.974], [1.371, 9.994, 13.332], [4.454, 6.639, 19.159], [7.846, 4.227, 24.35], [0.89, 3.01, 19.919], [2.596, 4.192, 22.392], [5.89, 5.191, 18.692], [7.482, 5.621, 14.213], [4.346, 0.352, 22.862], [0.843, 7.04, 24.398], [6.097, 1.469, 22.58], [7.923, 1.467, 14.964], [2.486, 4.113, 20.277], [7.847, 1.785, 24.396], [2.508, 9.667, 20.346], [4.447, 0.237, 20.696], [0.812, 5.425, 20.779], [9.489, 10.37, 18.564], [0.846, 9.48, 24.334], [6.168, 3.862, 20.161], [7.848, 0.355, 22.862], [4.142, 7.882, 17.512], [6.166, 2.568, 18.478], [5.95, 9.411, 20.269], [2.598, 2.934, 23.972], [0.944, 8.182, 17.648], [7.825, 1.132, 13.036], [2.636, 5.144, 12.931], [8.262, 7.775, 17.051], [9.837, 9.197, 16.816], [6.363, 7.648, 19.321], [10.084, 8.269, 14.967], [5.616, 7.911, 15.433], [2.264, 1.654, 14.453], [8.584, 2.306, 17.102], [4.014, 2.879, 19.798], [1.319, 8.084, 14.011], [1.676, 3.448, 12.524], [3.692, 7.048, 13.081], [2.838, 7.835, 15.433], [0.755, 3.3, 14.337], [9.829, 9.38, 20.289], [2.274, 4.674, 14.754], [2.609, 4.364, 16.654], [7.983, 10.411, 16.366], [2.01, 1.54, 11.773], [2.527, 9.274, 17.015], [3.979, 2.864, 16.881], [1.116, 10.214, 15.988], [4.549, 1.668, 14.898], [9.284, 7.536, 19.552], [0.633, 6.786, 19.095], [5.935, 4.104, 16.788], [0.874, 3.398, 16.537], [8.652, 6.821, 15.254]]}, "run_times": ["melt and quench of 2 cells with the learned potential PET-MAD, 64 runs (174 atoms): 2,165 to 7,647 s each on 4 vCPUs (AMD EPYC, Intel Xeon).", "r²SCAN relaxation, 128 runs (174 atoms): 92 to 1,336 s each on 16 vCPUs (AMD EPYC, Intel Xeon).", "HSE06 single point, 4 runs (174 atoms): 486 to 856 s each on 16 vCPUs (AMD EPYC, Intel Xeon)."]}